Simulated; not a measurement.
{"formula": "Lu4Ni13C4", "space_group": "Cmmm", "property": "Bader charges", "method": {"name": "r²SCAN, with Bader's analysis of the density", "program": "our DFT code", "known_error": "In our tests on over 100 crystals, our DFT code's and VASP's mean charges of an element differed by 0.01 e in the median, and by about 0.3 e at most, in perchlorates, where our DFT code's match a calculation with all the electrons."}, "notes": ["Sites are numbered by element in the order of the structure's list, and are given only where an element's atoms differ by 0.05 e or more.", "A Bader charge is not an oxidation state: in a salt it's usually smaller, and in an alloy it also counts how the atoms share the space.", "Our own script averages the atoms' charges, and gives any maximum of the density on a bond between two like atoms of a non-metal or metalloid to those atoms.", "Electrons between the atoms, as in an electride, count as an atom's unless the density has a maximum there."], "structure": {"cell": {"a": 11.557, "b": 11.822, "c": 3.788}, "sites": [["Lu", "4g", 0.1517, 0, 0], ["Lu", "4i", 0, 0.313, 0], ["Ni", "2c", 0.5, 0, 0.5], ["Ni", "4e", 0.25, 0.25, 0], ["Ni", "4g", 0.3765, 0, 0], ["Ni", "8q", 0.1071, 0.1777, 0.5], ["Ni", "8q", 0.1829, 0.3921, 0.5], ["C", "4f", 0.25, 0.25, 0.5], ["C", "4j", 0, 0.0574, 0.5]], "relaxed_in": "r²SCAN", "starting_structure": "a calculated one from the Materials Project"}, "values": {"mean_charges_e": {"Lu": 1.68, "Ni": -0.22, "C": -0.98}, "charges_of_unlike_sites_e": {"Lu1": 1.74, "Lu2": 1.62, "Ni1": -0.36, "Ni2": 0.03, "Ni3": -0.49, "Ni4": -0.19, "Ni5": -0.19, "C1": -1.07, "C2": -0.88}, "mean_basin_volumes_Å3": {"Lu": 13.7, "Ni": 12.9, "C": 9.2}}, "ground_state": {"method": "r²SCAN", "program": "our DFT code", "energy_above_hull_meV_per_atom": 0, "magnetic_order": "none"}, "run_times": {"this_property": ["Our DFT code, r²SCAN single point with Bader charges (21 atoms, 324 k-points): 53 s on 16 vCPUs (AMD EPYC)."]}}